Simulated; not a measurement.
{"formula": "Hf3Mn2Co", "space_group": "Pmmm", "property": "plasma frequency and Fermi velocity", "method": {"name": "r²SCAN", "program": "The DFT code and BoltzTraP2 26.3.1", "known_error": "In our tests on 28 metals, its plasma frequencies missed the measured ones by 13% in the median and were mostly too high, most of all in the magnets Fe and FeSn, at 1.7 and 2.6 times the measured."}, "notes": ["BoltzTraP2 interpolated the bands from 1232 irreducible k-points. The sums over the Fermi surface are at 300 K, without spin–orbit coupling. The plasma frequency is Drude's, unscreened. All electrons are taken to have one mean free path λ, which isn't calculated. Correlations that make electrons heavier are left out.", "These are the figures of the magnetic order that is given, and can change much with that order.", "The remaining notes are on the crystal's structure and ground state.", "r²SCAN puts the magnetic metals Cr, Fe and Co too low in energy beside many of their compounds, so one that has been made can seem unstable, most of all where that element is among its competing phases.", "r²SCAN can give a metal moments that are too large, or that the real one lacks, and can choose the wrong order."], "values": {"plasma_frequency_eV": 3.24, "rms_fermi_velocity_1e5_m_per_s": 3.28, "resistivity_times_mean_free_path_1e-16_ohm_m2": 16.7, "lowest_plasma_frequency_eV": 2.8, "highest_plasma_frequency_eV": 3.55, "resistivity_times_mean_free_path_along_best_axis_1e-16_ohm_m2": 13.6, "resistivity_times_mean_free_path_along_worst_axis_1e-16_ohm_m2": 23.9, "spin_polarisation_of_current_percent": 18}, "structure": {"cell": {"a": 3.186, "b": 6.399, "c": 9.528}, "sites": [["Hf", "2m", 0, 0.2321, 0], ["Hf", "4u", 0, 0.2459, 0.3331], ["Mn", "2s", 0.5, 0, 0.1731], ["Mn", "2t", 0.5, 0.5, 0.1531], ["Co", "1d", 0.5, 0, 0.5], ["Co", "1h", 0.5, 0.5, 0.5]], "relaxed_in": "r²SCAN", "starting_structure": "a calculated one from the Alexandria database"}, "ground_state": {"method": "r²SCAN", "program": "dft", "energy_above_hull_meV_per_atom": 96, "magnetic_order": "ferrimagnetic"}, "notes_on_the_results": {"notes": ["The plasma frequency is 3.55 eV along a, 3.34 along b and 2.80 along c, with a root mean square of 3.24.", "The resistivity times λ is 13.6 × 10⁻¹⁶ Ω m² along a, 15.5 along b and 23.9 along c, with a harmonic mean of 16.7.", "The mean plasma frequency is 2.50 eV for the majority spin and 2.07 eV for the minority spin, which add in squares. In these sums the two spins have 0.25 and 0.36 states per eV and atom, with root-mean-square velocities of 3.94 and 2.72 × 10⁵ m/s. With one relaxation time, the current's spin polarisation is 18%, in favour of the majority spin.", "The remaining notes are on the crystal's structure and ground state.", "The crystal's relaxation began in space group P4/mmm with 6 atoms in the primitive cell, and didn't keep that symmetry."]}, "run_times": {"this_property": ["r²SCAN single point with band energies, 9 runs (12 atoms, 480 k-points, spin-polarised): from 50 s (bands at 84 k-points) to 1.7 min (bands at 320 k-points) on 16 vCPUs (AMD EPYC), summing to 13 min.", "BoltzTraP2, band interpolation and Boltzmann transport, 4 runs (12 atoms): from 6 s (20 bands, 84 irreducible k-points) to 13 s (21 bands, 1,232 irreducible k-points) on 4 vCPUs (AMD EPYC), summing to 31 s.", "Together these used 3.4 vCPU-hours."]}}